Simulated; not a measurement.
{"material": "amorphous SiO₂/largely crystalline HfO₂ with an oxide layer of 50% Ca and 50% Po", "family": "dipole layers between amorphous silica and largely crystalline hafnia", "design": {"dopant": "Ca", "codopant": "Po", "share": 50}, "added_cations_1e14_per_cm2": {"Ca": 3.63, "Po": 3.63}, "method": "Learned potentials made this structure. NEP89 quenched the two films, and PET-MAD relaxed them, and then, with every mass set to 25 u, melted the middle of the stack at 5000 K, held it at 3200 K for 4.5 ps, cooled it to 1400 K in 9 ps and then to 100 K, and relaxed it. r²SCAN at 500 eV (PAW, Γ point, dipole correction) then relaxed it for up to 12 steps, towards 0.12 eV/Å. Atoms tagged 0 stayed where the potentials put them, and those tagged 2 moved as one body. The undoped stacks' and crystalline oxides' values were calculated beforehand in the DFT code, with the same PAW files. A threshold shift is the vacuum step of a blank, which is the same stack with a layer of HfO₂, less this stack's.", "check_against_measurements": "This method missed its check: for six elements, differences between mean shifts were 0.32 V off, where 0.25 was allowed and predicting no change gives 0.44. That supports a large change's direction, and not its size. The other quantities are unchecked. No measured shift was compared for Ca. No measured shift was compared for Po.", "limits": "There is no silicon channel, gate metal or fixed charge, and the layer was put at the interface by hand. The potentials have no explicit long-range electrostatics. PET-MAD's energies favour large dipoles more than r²SCAN's do, so it probably exaggerates differences between layers. The slab's free faces can set its gap. The melt's height is fixed by an assumed volume for each oxide, which the added thickness mostly repeats.", "note": "This is one small glass. Its step scatters from glass to glass by 0.6 to 1.2 V, depending on the layer, so only the mean of many is a prediction. A state's shares are as the DFT code divides it among the atoms, and another division would give other shares.", "zero_of_the_shifts": "The blank only adds HfO₂ to HfO₂, which should shift nothing, yet its vacuum step lies 0.26 ± 0.05 V from that of the stack with no layer, for an unknown cause. So the zero of these shifts is unsure by about that much, and those from the blank were mostly more negative than the measured ones.", "threshold_shift_of_all_cells_V": {"mean": -0.968, "standard_error": 0.074, "cells": 127, "mean_from_the_stack_with_no_layer": -0.707}, "r2SCAN": {"vacuum_step_hafnia_less_silica_eV": -0.707, "slab_gap_eV": 2.776, "highest_filled_state_shares": {"Si": 0.0, "O": 0.94, "Hf": 0.05, "Ca": 0.0, "Po": 0.0}, "lowest_empty_state_shares": {"Si": 0.0, "O": 0.49, "Hf": 0.01, "Ca": 0.01, "Po": 0.49}, "threshold_shift_V": -1.088, "largest_force_left_eV_per_angstrom": 0.974, "dopants": {"Ca": {"effective_coordination_number": 5.6, "oxygen_bond_angstrom": 2.396, "share_of_its_oxygens_on_Si": 0.35, "share_of_its_oxygens_on_Hf": 0.5}, "Po": {"effective_coordination_number": 3.92, "oxygen_bond_angstrom": 2.117, "share_of_its_oxygens_on_Si": 0.21, "share_of_its_oxygens_on_Hf": 0.57}}, "Si_O_Si_bridges": 45, "oxygens_on_one_Si": 6, "O_O_bonds": 0}, "structure_from_the_learned_potentials": {"cell_angstrom": [10.5, 10.5, 29.0], "elements": "Si O O Si O O Si O O O O O O O O O O O Si Si O Si O O O O Si Si O O Si O O Si Si O Si O Si Si O O O O Si Si O O O O O O O Si Si O O O Si Si Si O O Si O O O Si O O O Si O O O O Hf O O O O Hf O O O O Hf O O O O O O Hf O Hf O O Hf O O O O Hf Hf Hf Hf Hf O Hf Hf Hf Hf O Hf Hf Hf O Hf O O O O Hf O Hf O O O O O O O O O O Hf O O Hf O Hf O O O O Ca O O Po O Ca O O O O Ca Po O O Ca Po Po O", "tags": "00100110100011011001000010011011101100100111100001101101110010010111010111121121111211222212122221221222112121112122112211122111221212221122211211111111111111111111", "positions_angstrom": [[9.808, 4.388, 6.091], [6.827, 3.411, 7.884], [8.91, 5.326, 14.377], [0.954, 9.727, 6.538], [6.502, 7.398, 5.542], [4.87, 6.687, 9.963], [2.958, 4.47, 9.235], [2.878, 5.903, 8.446], [8.718, 7.521, 9.875], [0.759, 0.532, 5.552], [5.803, 4.938, 6.094], [9.678, 7.114, 7.546], [5.157, 5.758, 12.363], [4.624, 1.249, 11.577], [9.866, 4.404, 7.705], [3.082, 8.391, 9.252], [10.023, 1.304, 12.072], [4.779, 7.23, 7.379], [6.358, 0.833, 6.526], [0.917, 1.977, 12.805], [8.28, 4.0, 5.696], [10.03, 7.358, 5.983], [0.396, 3.266, 5.598], [7.738, 0.859, 7.425], [6.107, 4.082, 10.51], [0.888, 8.255, 5.857], [6.811, 3.658, 6.288], [10.103, 6.987, 10.586], [2.621, 9.898, 11.348], [4.859, 0.7, 7.242], [10.488, 4.162, 9.175], [2.992, 7.304, 11.702], [6.295, 3.528, 13.232], [3.263, 0.778, 7.676], [5.804, 3.236, 9.152], [3.18, 4.837, 10.824], [3.914, 7.117, 8.722], [10.159, 9.804, 7.56], [6.178, 0.974, 10.994], [6.037, 6.415, 6.737], [4.265, 3.652, 8.703], [7.953, 7.599, 13.729], [5.994, 1.667, 9.521], [1.549, 3.699, 9.067], [4.06, 6.138, 11.266], [0.844, 1.93, 6.403], [7.196, 6.24, 7.896], [6.655, 10.052, 5.545], [10.175, 5.834, 5.416], [2.076, 1.916, 11.622], [0.032, 5.586, 9.95], [2.39, 1.992, 6.966], [0.768, 8.123, 10.516], [3.15, 0.907, 10.94], [7.415, 8.677, 5.939], [1.36, 1.065, 14.06], [9.611, 3.142, 10.102], [3.166, 0.952, 9.305], [9.21, 0.554, 8.072], [8.287, 7.394, 8.314], [9.097, 1.772, 10.794], [6.299, 2.237, 5.681], [8.869, 8.301, 5.295], [2.349, 8.453, 10.702], [10.222, 1.77, 7.602], [7.722, 5.398, 12.017], [7.609, 1.825, 11.483], [6.3, 4.599, 12.052], [7.6, 8.695, 7.582], [9.115, 0.574, 9.686], [2.43, 9.941, 7.206], [8.608, 6.234, 13.07], [4.691, 5.579, 17.882], [6.357, 5.481, 20.007], [9.748, 5.29, 20.079], [6.314, 8.997, 23.694], [6.325, 4.342, 17.861], [5.319, 3.079, 18.94], [2.816, 9.0, 23.696], [0.511, 7.024, 15.1], [9.782, 7.793, 19.327], [6.09, 9.544, 18.117], [9.771, 1.769, 15.813], [4.561, 6.594, 21.691], [9.867, 2.675, 19.914], [2.004, 7.863, 18.336], [4.559, 2.596, 23.268], [9.812, 6.558, 23.652], [1.062, 9.319, 21.882], [2.812, 3.745, 23.705], [6.756, 7.896, 18.979], [6.31, 1.304, 23.638], [2.191, 9.865, 15.96], [2.813, 10.434, 22.162], [1.055, 1.348, 21.683], [6.314, 10.435, 22.166], [4.558, 1.344, 21.682], [4.412, 8.612, 19.177], [9.814, 10.438, 22.168], [9.814, 9.002, 23.7], [9.879, 6.787, 12.19], [4.564, 9.317, 21.876], [8.063, 1.348, 21.686], [4.564, 7.85, 23.272], [1.029, 1.481, 19.542], [8.214, 1.358, 19.56], [1.06, 2.596, 23.273], [1.265, 1.417, 16.17], [6.307, 3.745, 23.695], [0.958, 6.681, 19.452], [8.194, 6.719, 19.594], [9.776, 4.024, 18.442], [8.065, 7.851, 23.273], [8.198, 5.56, 17.82], [6.311, 5.185, 22.171], [2.811, 5.186, 22.178], [4.652, 6.672, 19.532], [2.733, 0.072, 19.991], [1.063, 7.852, 23.277], [9.811, 1.306, 23.643], [6.57, 9.984, 11.306], [1.252, 0.313, 17.906], [5.947, 3.462, 16.101], [9.813, 5.188, 22.179], [8.066, 6.596, 21.69], [2.903, 9.529, 18.021], [7.774, 0.308, 17.843], [6.325, 0.326, 19.98], [8.063, 4.07, 21.885], [8.067, 9.319, 21.88], [2.862, 5.718, 20.008], [2.813, 6.557, 23.649], [7.261, 8.912, 16.246], [2.808, 1.303, 23.633], [1.062, 4.072, 21.89], [6.316, 6.555, 23.643], [8.557, 0.185, 15.934], [9.781, 0.197, 20.04], [4.558, 4.068, 21.88], [8.061, 2.599, 23.272], [9.81, 3.747, 23.705], [4.38, 1.531, 19.614], [2.701, 2.633, 19.63], [1.059, 6.599, 21.695], [0.462, 3.439, 13.276], [0.781, 5.357, 17.991], [2.789, 4.185, 18.006], [6.394, 6.369, 15.744], [7.586, 0.775, 14.395], [4.558, 2.847, 14.755], [2.924, 2.566, 16.173], [8.171, 9.828, 12.79], [0.744, 2.756, 17.768], [3.622, 4.503, 14.374], [4.644, 8.728, 16.721], [3.155, 7.337, 14.71], [8.488, 2.944, 14.107], [8.367, 7.093, 15.855], [9.843, 9.437, 15.06], [4.528, 0.443, 17.936], [1.575, 5.262, 14.118], [5.099, 7.881, 14.986], [1.323, 8.74, 14.501], [7.954, 3.026, 18.308]]}, "structure_after_r2SCAN": {"cell_angstrom": [10.5, 10.5, 29.0], "elements": "Si O O Si O O Si O O O O O O O O O O O Si Si O Si O O O O Si Si O O Si O O Si Si O Si O Si Si O O O O Si Si O O O O O O O Si Si O O O Si Si Si O O Si O O O Si O O O Si O O O O Hf O O O O Hf O O O O Hf O O O O O O Hf O Hf O O Hf O O O O Hf Hf Hf Hf Hf O Hf Hf Hf Hf O Hf Hf Hf O Hf O O O O Hf O Hf O O O O O O O O O O Hf O O Hf O Hf O O O O Ca O O Po O Ca O O O O Ca Po O O Ca Po Po O", "tags": "00100110100011011001000010011011101100100111100001101101110010010111010111121121111211222212122221221222112121112122112211122111221212221122211211111111111111111111", "positions_angstrom": [[9.808, 4.388, 6.091], [6.827, 3.411, 7.884], [8.88, 5.042, 14.397], [0.954, 9.727, 6.538], [6.502, 7.398, 5.542], [4.89, 6.686, 9.936], [2.96, 4.473, 9.238], [2.878, 5.903, 8.446], [8.726, 7.528, 9.88], [0.759, 0.532, 5.552], [5.803, 4.938, 6.094], [9.678, 7.114, 7.546], [5.282, 5.744, 12.28], [4.63, 1.205, 11.552], [9.866, 4.404, 7.705], [3.065, 8.373, 9.27], [9.99, 1.501, 12.055], [4.779, 7.23, 7.379], [6.358, 0.833, 6.526], [0.949, 1.987, 12.777], [8.28, 4.0, 5.696], [10.03, 7.358, 5.983], [0.396, 3.266, 5.598], [7.738, 0.859, 7.425], [6.112, 4.07, 10.435], [0.888, 8.255, 5.857], [6.811, 3.658, 6.288], [10.082, 6.957, 10.639], [2.597, 9.899, 11.347], [4.859, 0.7, 7.242], [10.48, 4.163, 9.174], [3.116, 7.345, 11.743], [6.126, 3.404, 13.138], [3.263, 0.778, 7.676], [5.786, 3.21, 9.116], [3.219, 4.848, 10.813], [3.914, 7.117, 8.722], [10.159, 9.804, 7.56], [6.162, 0.944, 10.918], [6.037, 6.415, 6.737], [4.265, 3.652, 8.703], [7.676, 7.182, 13.685], [5.943, 1.642, 9.459], [1.545, 3.709, 9.078], [4.111, 6.132, 11.257], [0.844, 1.93, 6.403], [7.196, 6.24, 7.896], [6.655, 10.052, 5.545], [10.175, 5.834, 5.416], [2.097, 1.948, 11.573], [0.003, 5.573, 9.972], [2.39, 1.992, 6.966], [0.794, 8.047, 10.627], [3.145, 0.891, 10.928], [7.415, 8.677, 5.939], [1.341, 0.865, 13.868], [9.549, 3.147, 10.03], [3.161, 0.939, 9.295], [9.21, 0.554, 8.072], [8.287, 7.394, 8.314], [9.064, 1.782, 10.753], [6.299, 2.237, 5.681], [8.869, 8.301, 5.295], [2.373, 8.433, 10.741], [10.222, 1.77, 7.602], [7.841, 5.045, 11.992], [7.557, 1.832, 11.391], [6.311, 4.485, 11.983], [7.6, 8.695, 7.582], [9.133, 0.556, 9.684], [2.43, 9.941, 7.206], [8.593, 5.954, 13.101], [4.315, 5.412, 17.571], [6.017, 5.364, 19.638], [9.53, 5.033, 19.773], [6.032, 8.735, 23.401], [6.021, 4.21, 17.625], [4.829, 2.931, 18.567], [2.534, 8.737, 23.403], [0.032, 6.949, 15.276], [9.618, 7.498, 18.956], [5.9, 9.347, 17.691], [9.614, 1.57, 15.528], [4.278, 6.332, 21.398], [9.586, 2.413, 19.652], [2.102, 7.47, 18.278], [4.276, 2.334, 22.975], [9.53, 6.296, 23.36], [0.78, 9.056, 21.589], [2.53, 3.483, 23.412], [6.816, 7.755, 18.38], [6.028, 1.041, 23.345], [1.894, 9.602, 15.711], [2.53, 10.172, 21.869], [0.772, 1.086, 21.39], [6.032, 10.172, 21.872], [4.276, 1.081, 21.389], [4.393, 8.424, 18.858], [9.531, 10.176, 21.875], [9.532, 8.739, 23.407], [9.755, 6.757, 12.224], [4.281, 9.054, 21.584], [7.78, 1.085, 21.393], [4.282, 7.588, 22.979], [0.742, 1.184, 19.28], [7.94, 1.11, 19.291], [0.778, 2.334, 22.98], [1.075, 1.23, 15.921], [6.025, 3.483, 23.402], [0.717, 6.362, 19.144], [7.97, 6.512, 19.325], [9.493, 3.747, 18.188], [7.783, 7.588, 22.98], [8.015, 5.278, 17.609], [6.028, 4.923, 21.878], [2.529, 4.923, 21.885], [4.212, 6.458, 19.235], [2.507, -0.249, 19.684], [0.781, 7.59, 22.984], [9.528, 1.044, 23.35], [6.543, 9.935, 11.098], [1.05, 0.056, 17.625], [5.72, 3.184, 15.923], [9.53, 4.926, 21.886], [7.784, 6.334, 21.397], [2.711, 9.27, 17.755], [7.541, 0.176, 17.509], [6.052, 0.138, 19.644], [7.781, 3.808, 21.592], [7.784, 9.057, 21.587], [2.56, 5.331, 19.769], [2.53, 6.295, 23.356], [7.11, 8.774, 15.86], [2.526, 1.041, 23.34], [0.779, 3.81, 21.597], [6.033, 6.292, 23.35], [8.334, 0.013, 15.632], [9.497, -0.072, 19.731], [4.276, 3.805, 21.587], [7.778, 2.337, 22.979], [9.528, 3.485, 23.412], [4.138, 1.249, 19.323], [2.414, 2.282, 19.483], [0.776, 6.337, 21.402], [0.648, 3.399, 13.458], [0.565, 5.074, 17.598], [2.638, 3.815, 17.973], [6.196, 5.952, 15.905], [7.362, 0.632, 14.13], [4.324, 2.964, 14.505], [2.491, 2.724, 15.802], [7.828, 9.326, 12.764], [0.484, 2.481, 17.556], [3.706, 4.858, 14.44], [4.452, 8.492, 16.321], [2.54, 6.903, 15.063], [8.414, 2.718, 13.797], [8.107, 6.875, 15.828], [9.568, 9.369, 14.498], [4.22, 0.218, 17.572], [1.391, 4.906, 15.131], [4.564, 6.997, 14.943], [0.966, 8.436, 14.359], [7.61, 2.847, 18.156]]}, "run_times": ["melt and quench of 2 cells with the learned potential PET-MAD, 64 runs (164 atoms): 1,978 to 8,835 s each on 4 vCPUs (AMD EPYC, Intel Xeon).", "r²SCAN relaxation, 127 runs (164 atoms): 495 to 2,556 s each on 16 vCPUs (AMD EPYC, Intel Xeon).", "HSE06 single point, 4 runs (164 atoms): 1,406 to 2,789 s each on 16 vCPUs (Intel Xeon)."]}